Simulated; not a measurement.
{"formula": "SrIrO3", "space_group": "C2/c", "property": "relaxed structure and formation energy", "method": {"name": "r²SCAN", "program": "our DFT code", "known_error": "On oxides and halides in our tests, it missed measured formation enthalpies by 0.07 eV per atom and volumes by 1% on average. Its competing phases and elements may have used any of our builds. Put on one zero, their energies agreed within 0.13 meV per atom in nine of ten, but about one magnetic run in fifty ended in another state."}, "notes": ["A learned potential took the relaxation's first steps, and DFT finished it. No distortion of lower symmetry was looked for, except any that an order of spins or orbitals brings, so the crystal may be unstable against one.", "The values with spin–orbit coupling rest on a further run, with no atom moved. All the others leave it out. In our tests on six compounds, our DFT code and VASP differed by 0.01 eV per atom on average in the coupling's effect on the formation energy.", "The hull is built from a list of measured and predicted phases of these elements, in the same method. Most of those were relaxed by a learned potential and then loosely by DFT, which in a few left the potential's cell as it was.", "In our tests the cohesive energies of 22 transition metals missed by 0.4 eV per atom on average, and a compound carries its elements' errors in proportion.", "The states at the Fermi level are averaged over about 0.1 eV.", "A label such as O1 counts that element's sites, in the structure's order.", "A crystal with this formula and space group has been made, but this one began from another, predicted structure, and needn't have the same arrangement of atoms.", "The formation energy is relative to fcc Sr (ferromagnetic in r²SCAN, unlike the real metal; the moments lower that metal by about 8 meV per Sr atom), fcc Ir and O₂ molecules."], "caution": "Some of these results are doubtful; see the notes after them.", "values": {"formation_energy_eV_per_atom": -1.767, "energy_above_hull_meV_per_atom": 79, "cohesive_energy_eV_per_atom": 5.25, "band_gap_eV": 0.0, "states_at_fermi_level_per_eV_per_atom": 0.38, "unenhanced_sommerfeld_coefficient_mJ_per_K2_per_mol_of_atoms": 0.89, "density_g_per_cm3": 8.07, "volume_Å3_per_atom": 13.49, "magnetic_order": "none", "formation_energy_with_spin_orbit_eV_per_atom": -1.784, "band_gap_with_spin_orbit_eV": 0.0, "states_at_fermi_level_with_spin_orbit_per_eV_per_atom": 0.37, "dimensions_of_bonding": 3, "is_polar": false, "nearest_neighbours_Å": {"Ir–O": 2.01, "Sr–O": 2.54}, "neighbours": {"Sr": "10 O at 2.54 to 3.02 Å [2 more O at 3.59 Å]", "Ir": "6 O (2 at 2.01, 2 at 2.02 and 2 at 2.03 Å) [IrO₆ octahedron, angles 83 to 97°]", "O1": "2 Ir at 2.01 Å (79° apart) and 4 Sr (2 at 2.86 and 2 at 3.02 Å)", "O2": "2 Ir at 2.02 and 2.03 Å (79° apart) and 3 Sr (1 at 2.54 and 2 at 2.77 Å)"}, "shortest_distances_of_other_pairs_Å": {"Ir–Ir": 2.57, "Sr–Ir": 3.27, "Sr–Sr": 3.75}, "lowest_mixture_of_other_formulas": [{"formula": "Sr5Ir3O12", "space_group": "P-62m", "share_of_atoms": 0.8, "formation_energy_eV_per_atom": -2.079, "structure_is_by_analogy": true}, {"formula": "IrO2", "space_group": "P4_2/mnm", "share_of_atoms": 0.18, "formation_energy_eV_per_atom": -0.949, "structure_is_from": "the Materials Project"}, {"formula": "Ir", "share_of_atoms": 0.02}], "energy_above_that_mixture_meV_per_atom": 68}, "measured": ["Measured on SrIrO3 (Pnma): Sommerfeld coefficient 0.6 mJ/(K² mol of atoms).", "Measured on SrIrO3 (Pnma): band gap 0 eV (a metal, no gap)."], "structure": {"cell": {"a": 5.728, "b": 9.398, "c": 5.135, "beta": 102.54}, "sites": [["Sr", "4e", 0, 0.3334, 0.25], ["Ir", "4a", 0, 0, 0], ["O", "4e", 0, 0.8354, 0.25], ["O", "8f", 0.2479, 0.078, 0.3118]], "relaxed_in": "r²SCAN", "before_relaxation": {"source": "a calculated one from the Alexandria database", "space_group": "C2/c", "cell": {"a": 5.821, "b": 9.491, "c": 5.218, "beta": 103.25}, "sites": [["Sr", "4e", 0, 0.3339, 0.25], ["Ir", "4a", 0, 0, 0], ["O", "4e", 0, 0.8358, 0.25], ["O", "8f", 0.2467, 0.0785, 0.3149]]}}, "notes_on_the_results": {"notes": ["In a separate calculation of its elastic constants at 0 K, a strain lowered the structure's energy, so it came out mechanically unstable. These values are for it undistorted.", "Through its 10 O, Sr shares faces with 2 Sr and 4 Ir, edges with 4 Sr and 2 Ir, and corners with 8 Sr and 4 Ir. Through its 6 O, Ir shares faces with 4 Sr and 2 Ir, edges with 2 Sr, and corners with 4 Sr.", "The crystal lies 79 meV per atom above another structure of this formula, one built by analogy with a form of CaIrO₃, in space group Cmcm. That structure has a formation energy of −1.845 eV per atom and 12.3 Å³ per atom, and is listed with 10 atoms in its primitive cell. On its own mesh of k-points, that structure's gap is zero in r²SCAN (a full calculation may find another magnetic order, and a gap that differs by about 1 eV).", "No lower state came from starting with parallel or opposed spins."]}, "run_times": {"relaxation_and_ground_state": ["The learned potential PET-MAD, first guess at the structure, which DFT may not use (10 atoms): 9 s on 4 vCPUs (AMD EPYC).", "Our DFT code, r²SCAN single point, 4 runs (10 atoms): from 9 s (80 k-points, spin-polarised) to 13 s (240 k-points, light settings) on 4 vCPUs (AMD EPYC), summing to 44 s.", "Our DFT code, r²SCAN single point, 9 runs: from 8 s (10 atoms, 252 k-points, spin-polarised, light settings) to 25 s (10 atoms, 672 k-points) on 16 vCPUs (AMD EPYC), summing to 2.0 min.", "Our DFT code, r²SCAN relaxation, 2 runs (10 atoms): 12 s (288 k-points, 7 steps) and 20 s (672 k-points, 5 steps) on 16 vCPUs (AMD EPYC).", "Our DFT code, r²SCAN single point with band energies (10 atoms, 360 k-points, bands at 462 k-points): 13 s on 16 vCPUs (AMD EPYC).", "Our DFT code, r²SCAN single point with density of states (10 atoms, 135 k-points, 1,080-point k-mesh for the density of states): 8 s on 16 vCPUs (AMD EPYC).", "Our DFT code, r²SCAN+SOC single point with density of states (10 atoms, 135 k-points, 1,080-point k-mesh for the density of states): 30 s on 16 vCPUs (AMD EPYC).", "Together these used 58 vCPU-minutes."]}}